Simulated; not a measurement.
{"formula": "CrCo5", "space_group": "Amm2", "property": "magnetocrystalline anisotropy and orbital moments", "method": {"name": "r²SCAN with spin–orbit coupling, in the projected form, by second variation, summed by tetrahedra", "program": "dft", "known_error": "On 20 ferromagnetic metals in our tests, given their measured structures and orders, it had the measured easy direction for 16 and the anisotropy constant within a factor of two for 10, but another order can reverse its sign. r²SCAN has no unique form for spins that can tilt. On 60 random magnets with small cells, in the DFT code but with smearing, older PAW data and coarser k-meshes, the spin–orbit part in its multicollinear form, which we trust less, differed from the projected form's by a median of 21%, and had the other sign for 6. In the projected form, second variation came within 10% of self-consistent runs for 56 of the 58 of those that had both."}, "notes": ["The anisotropy field is 2K/M, the magnetic hardness is √(K/μ₀M²), and the bound on the energy product is for a coercivity as large as that field.", "The anisotropy is for 0 K, and includes the dipolar energy. We haven't tested the orbital moments against measurements.", "The remaining notes are on the crystal's structure and ground state.", "r²SCAN puts the magnetic metals Cr, Fe and Co too low in energy beside many of their compounds, so one that has been made can seem unstable, most of all where that element is among its competing phases.", "r²SCAN can give a metal moments that are too large, or that the real one lacks, and can choose the wrong order."], "values": {"anisotropy_constant_MJ_per_m3": 0.38, "anisotropy_energy_meV_per_magnetic_atom": 0.026, "easy_axis": "a", "hard_axis": "c", "direction_is_clear_of_the_k_point_error": true, "anisotropy_field_T": 0.93, "magnetic_hardness_parameter": 0.67, "bound_on_the_energy_product_kJ_per_m3": 210, "spin_magnetisation_T": 1.03, "orbital_moments_μB": {"spins along a": {"Cr": -0.011, "Co1": 0.078, "Co2": 0.081, "Co3": 0.083, "Co4": 0.071, "Co5": 0.087}, "spins along b": {"Cr": -0.012, "Co1": 0.072, "Co2": 0.077, "Co3": 0.07, "Co4": 0.062, "Co5": 0.084}}}, "structure": {"cell": {"a": 3.999, "b": 2.505, "c": 13.004}, "sites": [["Cr", "2a", 0, 0, 0], ["Co", "2a", 0, 0, 0.3311], ["Co", "2a", 0, 0, 0.6688], ["Co", "2b", 0.5, 0, 0.112], ["Co", "2b", 0.5, 0, 0.4409], ["Co", "2b", 0.5, 0, 0.7777]], "relaxed_in": "r²SCAN", "starting_structure": "a calculated one from the Alexandria database"}, "ground_state": {"method": "r²SCAN", "program": "dft", "energy_above_hull_meV_per_atom": 166, "magnetic_order": "ferrimagnetic"}, "notes_on_the_results": {"notes": ["In the calculated order, spins are parallel out to 2.46 Å, and opposed in all of the Co3–Cr pairs at 2.47 Å and in all of the Co4–Cr pairs at 2.48 Å. An element's sites are numbered as they come in the structure. The real crystal's pattern can be another.", "Spin–orbit coupling is added to the collinear state by second variation. In r²SCAN the spin moments within atomic spheres are Cr −2.12, Co1 1.74, Co2 1.77, Co3 1.72, Co4 1.52, Co5 1.92 μB. The magnetic atoms are taken to be those of Cr, Co1, Co2, Co3, Co4 and Co5.", "The easiest direction is a. Spins along b cost 0.0258 meV per magnetic atom more, and along c, the hardest, 0.0315. The barrier between the first two is K = 0.380 MJ/m³, to within about 0.065 from the k-points and how they are summed.", "In meV per magnetic atom, the energy along b less that along a is made of +0.046 from spin–orbit coupling in second variation with smearing, −0.002 from removing the smearing and −0.018 from the dipolar fields between the atoms (without a sample's shape). Half the change in each element's spin–orbit energy is Cr +0.001, Co +0.044. That splits what two elements cause together equally between them, and would add up to the first part if second order were exact.", "Orbital moments are means over a site's atoms, projected on orthogonalised (Löwdin) atomic orbitals, in second variation, and positive where parallel to the atom's spin.", "The dipolar part is summed over the spin density of the run without spin–orbit coupling. It leaves out each atom's field on itself, taking an atom to be all the points that lie nearest to it.", "In its projected form, r²SCAN sees the spin density only along the direction that is being tested, so a tilt of the spins away from that direction has no exchange field.", "The finest k-mesh has 20,250 points. The directions' energies are summed on it by tetrahedra, which have no smearing but converge more slowly with the k-mesh. The density, the spin and orbital moments and the elements' shares have a Gaussian smearing of 0.1 eV. The PAW data and the cutoff, of 561 eV, are the defaults of the DFT code."]}, "run_times": {"this_property": ["r²SCAN single point (6 atoms, 750 k-points, spin-polarised): 66 s on 4 vCPUs (Intel Xeon).", "NumPy and SciPy, dipolar sum over the spin density: 5 s on 4 vCPUs (Intel Xeon).", "r²SCAN single point with force-theorem magnetic anisotropy, continued from the converged state, 2 runs (6 atoms, 750 k-points, spin-polarised): 5.9 min (6,000-point k-mesh for the non-self-consistent bands) and 13 min (20,250-point k-mesh for the non-self-consistent bands) on 4 vCPUs (Intel Xeon).", "Together these used 79 vCPU-minutes."]}}